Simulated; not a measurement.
{"fragment": "SiF", "formula": "SiF", "face": "Ir(211)", "about": "Part of a network of reactions for the thermal atomic layer deposition of Ir on itself. The slab was cut from the crystal at rev-vdW-DF2's lattice (a = 3.859 Å), and is 8.5 Å thick, with its lowest 50% of atoms held. It has (111) terraces three atoms wide, between (100) steps. In rev-vdW-DF2's tests of this slab with Cl, CO and an adatom, a finer k-mesh than the energies' moved an energy of adsorption by up to 0.008 eV (0.4%), a wider cell (where the site was the same) by 0.009 eV (0.5%), and more held layers by 0.02 eV (1.2%), where the percentages are of those energies' mean size.", "method": "Plane-wave PAW DFT. rev-vdW-DF2 made the structures and vibrations, from starts that learned potentials proposed, and r²SCAN+rVV10, optB88-vdW and RPBE are single points on those structures. optB88-vdW is close kin to rev-vdW-DF2, so their agreement shows little, and RPBE has no dispersion, so it binds large fragments too weakly. A star marks what is adsorbed. Each fragment is alone in its cell on a clean face, where a film that grows is crowded and rough. Energies are electronic, with no zero-point energy unless they say so. The slab is Ir72, with its lowest 36 atoms held, in a cell of 1.09 nm² by 25 Å, with a dipole correction. Its k-mesh is 2×2 shifted for structures and 3×3 shifted for energies, which are extrapolated from a Gaussian smearing of 0.2 eV. Each energy had a search for lower electronic states. rev-vdW-DF2's also tested for a magnet, and the other methods have spin only where it found one. Free molecules and solids were relaxed in rev-vdW-DF2 too, in cells and meshes of their own, and each method has one cutoff for them and the slab. Atoms count as bonded within 1.22 times the sum of their covalent radii plus 0.1 Å, and hollows of different stacking aren't told apart. Wavenumbers are with the slab held still, so by the reduced mass the stretch of a bond to one of its atoms is too low, by up to about half where that atom is much the lighter.", "search": "The learned potential PET-MAD relaxed 40 starts, which were made by docking it at random sites. It then tried 16 changes to the lowest. Another learned potential relaxed 48 more starts. DFT relaxed 2 of the proposed structures.", "known_errors": ["Against 9 binding energies of H, O and small molecules on Ru, Rh and Ir, derived from measurements, the mean absolute error was 0.33 eV (29% of the mean size) in rev-vdW-DF2, 0.49 (43%) in r²SCAN+rVV10, 0.33 (29%) in optB88-vdW and 0.29 (25%) in RPBE. In rev-vdW-DF2, all of them were too strong. RPBE's error is mostly that of NH₃ and two alkanes, which it binds too weakly or not at all. In rev-vdW-DF2, 7 differences between them of over 0.2 eV (0.61 on average) were 25% off, and 100% had the right sign. So rev-vdW-DF2 missed our pass mark (0.2 eV and 25%, with differences under 50% off and 85% right in sign). Trends between faces are barely tested. No measured case had a halogen, a precursor or a large ligand, or was on Mo or a compound.", "A random 75 early fragments were searched again, about three times as hard and from another seed. In rev-vdW-DF2 that found a state over 0.1 eV lower (3% of a mean formation energy) in 6 of them, by at most 0.8 eV. The larger ones among them had had about 50 to 65 starts on PET-MAD, where later ones have 112."], "formation_energy_eV": {"reaction": "HF(g) + SiH4(g) → SiF* + 2.5 H2(g)", "rev-vdW-DF2": -4.03, "r²SCAN+rVV10": -4.48, "optB88-vdW": -3.89, "RPBE": -3.45, "range": "1.03 eV, 26% of their mean size (0.59 eV without RPBE)", "signs": "agree"}, "in_rev-vdW-DF2": {"bonded": "Si to 4 Ir", "bonds_to_the_slab_Å": {"Si2–Ir(s)": [2.41, 2.41, 2.44, 2.44]}, "own_bonds_Å": {"F1–Si2": 1.6}, "bader_charge_e": 0.82, "bader_charges_e": {"F1": -0.86, "Si2": 1.68}, "work_function_eV": {"clean": 5.53, "with_it": 5.71}, "d_band_centre_of_the_bonded_atoms_when_clean_eV": -2.06, "largest_move_of_a_slab_atom_Å": 0.06, "wavenumbers_cm-1": "121 131 256 265 273 859", "poses_and_their_eV_above_it_on_the_structures_mesh": [["Si to 4 Ir", 0.0], ["Si to 3 Ir", 0.95]], "structure_Å": "F1 0.00 0.00 2.04; Si2 -0.49 -0.60 0.63; Ir(s) -1.25 0.66 -1.31; Ir(s) 0.90 -1.10 -1.31; Ir(s) -2.75 -1.18 0.02; Ir(s) -0.61 -2.93 0.02"}, "run_times": ["a search for a fragment's poses with the learned potential PET-MAD (74 atoms): 88 s on 16 vCPUs (AMD EPYC).", "relaxations with a learned potential, and not DFT (74 atoms): 5 s on one shared H100.", "rev-vdW-DF2 relaxation of a slab, 3 runs (72 to 74 atoms): 37 to 276 s each on 16 vCPUs (AMD EPYC, Intel Xeon).", "rev-vdW-DF2 single point on a slab, with a search for lower electronic states, 3 runs (72 to 74 atoms): 23 to 830 s each on 16 vCPUs (AMD EPYC, Intel Xeon).", "r²SCAN+rVV10 single point on a slab, with a search for lower electronic states, 2 runs (72 to 74 atoms): 120 to 424 s each on 16 vCPUs (AMD EPYC, Intel Xeon).", "optB88-vdW single point on a slab, with a search for lower electronic states, 2 runs (72 to 74 atoms): 48 to 51 s each on 16 vCPUs (AMD EPYC).", "RPBE single point on a slab, with a search for lower electronic states, 2 runs (72 to 74 atoms): 37 to 83 s each on 16 vCPUs (AMD EPYC, Intel Xeon).", "rev-vdW-DF2 force constants of an adsorbate by finite differences in the DFT code (74 atoms): 222 s on 16 vCPUs (AMD EPYC)."]}